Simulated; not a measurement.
{"material": "amorphous SiO₂/largely crystalline HfO₂ with an oxide layer of Po, at 3.6×10¹⁴ cations/cm²", "family": "thinner and thicker dipole layers between amorphous silica and largely crystalline hafnia", "design": {"dopant": "Po", "codopant": null, "share": 50, "cations": 4}, "added_cations_1e14_per_cm2": {"Po": 3.63}, "method": "Learned potentials made this structure. NEP89 quenched the two films, and PET-MAD relaxed them, and then, with every mass set to 25 u, melted the middle of the stack at 5000 K, held it at 3200 K for 4.5 ps, cooled it to 1400 K in 9 ps and then to 100 K, and relaxed it. r²SCAN at 500 eV (PAW, Γ point, dipole correction) then relaxed it for up to 12 steps, towards 0.12 eV/Å. Atoms tagged 0 stayed where the potentials put them, and those tagged 2 moved as one body. The undoped stacks' and crystalline oxides' values were calculated beforehand in the DFT code, with the same PAW files. A threshold shift is the vacuum step of a blank, which is the same stack with a layer of HfO₂, less this stack's. The blank's layer has as many cations as this one. What HSE06 adds to the blank is taken from a blank with eight. No cell was tested for whether bonds still join the silica to the hafnia.", "check_against_measurements": "At this dose the method failed its check. With La, Al and Y, mean shifts from the blank were 0.165 V off, where predicting no shift gives 0.166, though the three came out in the measured order. From the stack with no layer, which wasn't the check's zero, they were 0.05 V off. The measured values were interpolated or scaled from other doses, and the other elements and quantities are unchecked at this one. No measured shift was compared for Po.", "limits": "There is no silicon channel, gate metal or fixed charge, and the layer was put at the interface by hand. The potentials have no explicit long-range electrostatics. PET-MAD's energies favour large dipoles more than r²SCAN's do, so it probably exaggerates differences between layers. The slab's free faces can set its gap. The melt's height is fixed by an assumed volume for each oxide, which the added thickness mostly repeats.", "note": "This is one small glass. Its step scatters from glass to glass by 0.6 to 1.2 V, depending on the layer, so only the mean of many is a prediction. A state's shares are as the DFT code divides it among the atoms, and another division would give other shares.", "zero_of_the_shifts": "The blank only adds HfO₂ to HfO₂, which should shift nothing, yet its vacuum step lies 0.21 ± 0.05 V from that of the stack with no layer, for an unknown cause. So the zero of these shifts is unsure by about that much, and those from the blank were mostly more negative than the measured ones.", "threshold_shift_of_all_cells_V": {"mean": -0.795, "standard_error": 0.072, "cells": 125, "mean_from_the_stack_with_no_layer": -0.567}, "left_out_of_the_mean_because": "the gap was under 0.2 eV", "r2SCAN": {"vacuum_step_hafnia_less_silica_eV": -2.613, "slab_gap_eV": 0.025, "highest_filled_state_shares": {"O": 0.91, "Si": 0.04, "Hf": 0.0, "Po": 0.04}, "lowest_empty_state_shares": {"O": 0.46, "Si": 0.02, "Hf": 0.01, "Po": 0.51}, "threshold_shift_V": 1.081, "largest_force_left_eV_per_angstrom": 0.081, "dopants": {"Po": {"effective_coordination_number": 3.72, "oxygen_bond_angstrom": 2.101, "share_of_its_oxygens_on_Si": 0.19, "share_of_its_oxygens_on_Hf": 0.81}}, "Si_O_Si_bridges": 42, "oxygens_on_one_Si": 12, "O_O_bonds": 0}, "structure_from_the_learned_potentials": {"cell_angstrom": [10.5, 10.5, 28.0], "elements": "O O O O O O Si O Si Si Si O O O O O Si Si Si O O O O O O Si Si Si O O O Si O O O O Si O O O O Si O O O O Si Si O O Si Si O O Si O O O O O Si Si Si Si O O O Si O O O Si O O Hf O O Hf Hf Hf O O O Hf O O O O Hf O O O Hf O O Hf O O O O Hf O Hf O O Hf O O O O O O Hf Hf Hf O Hf Hf O O O Hf Hf O Hf O O O Hf O Hf O O O O O O O O Hf Hf O O Hf O Po Po Po Po O O O O O O O", "tags": "010001100100101110101101100111011110100001101111011100001100000110101010222211121121122122122121222111221222211122111111122211121211212121222211111111111111", "positions_angstrom": [[2.609, 7.785, 8.167], [8.375, 6.511, 12.184], [5.663, 5.964, 8.384], [4.306, 8.141, 6.219], [8.296, 1.01, 6.056], [6.498, 8.399, 11.73], [8.881, 2.154, 10.885], [8.242, 5.737, 7.379], [5.286, 4.387, 8.318], [9.87, 1.98, 13.733], [10.488, 8.053, 6.333], [6.395, 3.799, 7.309], [3.173, 5.741, 11.014], [2.153, 3.563, 5.599], [5.452, 3.671, 9.752], [1.15, 9.744, 9.492], [4.945, 3.46, 13.409], [8.825, 5.439, 5.893], [1.265, 8.183, 8.984], [3.838, 4.085, 7.656], [3.783, 1.428, 7.59], [4.167, 4.885, 13.249], [0.274, 1.742, 5.889], [7.27, 2.104, 10.927], [5.857, 5.911, 11.484], [6.728, 1.001, 6.386], [0.624, 3.317, 6.133], [4.348, 6.027, 12.066], [7.63, 6.94, 9.72], [9.596, 0.705, 10.604], [6.477, 1.127, 8.014], [4.912, 0.754, 8.451], [8.734, 2.238, 14.937], [9.659, 0.357, 13.506], [4.893, 2.582, 12.051], [6.797, 8.0, 7.403], [0.457, 3.4, 9.262], [1.538, 8.068, 5.815], [9.853, 0.628, 8.083], [2.889, 5.972, 6.144], [6.051, 10.086, 5.962], [1.548, 5.883, 11.003], [1.146, 1.932, 9.564], [4.785, 4.361, 5.239], [4.929, 1.074, 10.062], [1.068, 4.591, 10.156], [5.703, 2.355, 10.644], [0.228, 0.577, 9.428], [9.567, 6.902, 5.595], [9.398, 3.206, 9.754], [5.315, 8.66, 12.823], [9.335, 9.874, 14.718], [9.976, 4.324, 5.563], [4.895, 9.647, 8.284], [7.15, 6.618, 8.196], [6.222, 2.207, 5.402], [0.964, 2.123, 14.101], [1.148, 7.273, 10.29], [7.487, 4.775, 5.13], [0.604, 3.731, 7.688], [3.409, 4.463, 6.122], [5.507, 8.925, 6.965], [6.265, 3.812, 5.688], [7.133, 6.939, 11.262], [3.887, 4.416, 16.495], [0.049, 7.833, 7.985], [2.132, 9.867, 17.078], [2.859, 7.511, 6.584], [9.051, 8.372, 14.223], [9.984, 9.557, 5.984], [1.938, 2.242, 16.801], [9.77, 0.587, 6.476], [8.926, 3.634, 20.856], [1.933, 8.885, 20.863], [7.176, 10.299, 21.341], [3.676, 1.239, 22.87], [9.12, 4.409, 16.957], [7.451, 1.416, 16.495], [2.261, 3.363, 18.688], [5.428, 2.386, 22.444], [4.146, 7.548, 12.605], [3.75, 7.577, 18.68], [3.681, 8.93, 22.821], [3.14, 6.221, 17.427], [3.438, 4.946, 19.175], [1.929, 6.164, 21.053], [7.179, 6.49, 22.865], [10.381, 5.027, 19.154], [7.178, 5.049, 21.34], [1.928, 3.636, 20.859], [9.693, 4.556, 14.19], [5.431, 3.632, 20.857], [3.677, 10.298, 21.345], [5.9, 8.445, 14.303], [8.928, 8.883, 20.859], [10.232, 6.087, 17.312], [0.179, 6.49, 22.868], [5.426, 0.912, 21.056], [7.178, 1.24, 22.866], [6.225, 7.923, 17.252], [1.674, 8.489, 15.657], [3.189, 7.289, 15.767], [8.927, 2.387, 22.441], [3.679, 3.681, 22.815], [3.66, 10.261, 19.279], [1.93, 7.634, 22.445], [1.928, 0.913, 21.055], [0.177, 1.241, 22.868], [3.68, 6.488, 22.866], [9.096, 1.503, 17.592], [1.51, 4.808, 17.188], [0.474, 2.417, 18.888], [0.178, 10.3, 21.344], [3.678, 5.049, 21.339], [0.521, 0.749, 17.523], [7.041, 9.976, 19.128], [9.79, 6.398, 13.578], [7.283, 8.058, 15.552], [7.41, 4.812, 19.174], [6.434, 3.68, 13.886], [2.271, 9.725, 14.144], [5.429, 7.636, 22.441], [1.928, 2.386, 22.443], [0.177, 8.931, 22.819], [5.315, 0.644, 18.664], [6.835, 2.169, 18.702], [0.912, 6.031, 12.484], [8.928, 0.91, 21.053], [2.259, 8.857, 18.835], [5.426, 8.884, 20.857], [9.129, 3.396, 18.748], [6.717, 3.326, 16.485], [5.429, 6.161, 21.051], [4.067, 2.337, 18.68], [7.176, 8.932, 22.816], [4.696, 10.178, 12.713], [7.178, 3.683, 22.817], [0.477, 10.121, 19.123], [0.175, 3.682, 22.815], [0.178, 5.05, 21.341], [8.929, 7.636, 22.444], [8.929, 6.162, 21.054], [1.336, 7.361, 17.744], [7.948, 4.251, 15.086], [9.421, 2.647, 12.338], [2.981, 0.722, 13.073], [2.234, 3.689, 15.374], [7.284, 7.904, 18.966], [5.675, 3.882, 18.323], [5.692, 0.549, 16.793], [0.312, 6.896, 15.43], [8.82, 7.56, 17.607], [7.922, 10.123, 15.535], [3.859, 2.461, 14.304], [7.826, 6.229, 15.095], [10.467, 9.972, 15.88]]}, "structure_after_r2SCAN": {"cell_angstrom": [10.5, 10.5, 28.0], "elements": "O O O O O O Si O Si Si Si O O O O O Si Si Si O O O O O O Si Si Si O O O Si O O O O Si O O O O Si O O O O Si Si O O Si Si O O Si O O O O O Si Si Si Si O O O Si O O O Si O O Hf O O Hf Hf Hf O O O Hf O O O O Hf O O O Hf O O Hf O O O O Hf O Hf O O Hf O O O O O O Hf Hf Hf O Hf Hf O O O Hf Hf O Hf O O O Hf O Hf O O O O O O O O Hf Hf O O Hf O Po Po Po Po O O O O O O O", "tags": "010001100100101110101101100111011110100001101111011100001100000110101010222211121121122122122121222111221222211122111111122211121211212121222211111111111111", "positions_angstrom": [[2.609, 7.785, 8.167], [8.525, 6.526, 12.198], [5.663, 5.964, 8.384], [4.306, 8.141, 6.219], [8.296, 1.01, 6.056], [6.625, 8.36, 11.732], [8.972, 2.159, 10.912], [8.242, 5.737, 7.379], [5.286, 4.387, 8.318], [10.095, 1.992, 13.757], [10.488, 8.053, 6.333], [6.395, 3.799, 7.309], [3.308, 5.722, 11.034], [2.153, 3.563, 5.599], [5.467, 3.665, 9.75], [1.146, 9.713, 9.509], [5.167, 3.472, 13.455], [8.825, 5.439, 5.893], [1.269, 8.166, 8.986], [3.838, 4.085, 7.656], [3.766, 1.424, 7.709], [4.324, 4.87, 13.296], [0.274, 1.742, 5.889], [7.365, 2.156, 10.934], [5.998, 5.864, 11.527], [6.728, 1.001, 6.386], [0.624, 3.317, 6.133], [4.482, 5.992, 12.095], [7.685, 6.904, 9.712], [9.631, 0.694, 10.606], [6.477, 1.127, 8.014], [4.942, 0.746, 8.508], [8.956, 2.24, 14.96], [9.97, 0.35, 13.578], [5.065, 2.605, 12.102], [6.797, 8.0, 7.403], [0.534, 3.382, 9.26], [1.538, 8.068, 5.815], [9.853, 0.628, 8.083], [2.889, 5.972, 6.144], [6.051, 10.086, 5.962], [1.682, 5.848, 10.98], [1.185, 1.898, 9.546], [4.785, 4.361, 5.239], [5.027, 1.067, 10.115], [1.216, 4.544, 10.148], [5.791, 2.373, 10.658], [0.245, 0.559, 9.416], [9.567, 6.902, 5.595], [9.49, 3.23, 9.802], [5.452, 8.62, 12.822], [9.659, 9.848, 14.774], [9.976, 4.324, 5.563], [4.895, 9.647, 8.284], [7.15, 6.618, 8.196], [6.222, 2.207, 5.402], [1.179, 2.193, 14.118], [1.22, 7.224, 10.278], [7.487, 4.775, 5.13], [0.604, 3.731, 7.688], [3.409, 4.463, 6.122], [5.507, 8.925, 6.965], [6.265, 3.812, 5.688], [7.26, 6.902, 11.272], [4.253, 4.369, 16.567], [0.049, 7.833, 7.985], [2.496, 9.792, 17.071], [2.859, 7.511, 6.584], [9.33, 8.358, 14.261], [9.984, 9.557, 5.984], [2.329, 2.181, 16.819], [9.77, 0.587, 6.476], [9.362, 3.55, 20.894], [2.369, 8.801, 20.901], [7.612, 10.215, 21.379], [4.112, 1.155, 22.908], [9.465, 4.377, 16.998], [7.807, 1.408, 16.547], [2.64, 3.322, 18.703], [5.864, 2.302, 22.482], [4.289, 7.5, 12.66], [4.161, 7.527, 18.68], [4.118, 8.846, 22.859], [3.518, 6.165, 17.446], [3.874, 4.874, 19.219], [2.365, 6.079, 21.091], [7.615, 6.406, 22.903], [10.803, 4.928, 19.207], [7.614, 4.964, 21.378], [2.365, 3.551, 20.897], [9.862, 4.548, 14.155], [5.867, 3.548, 20.895], [4.113, 10.214, 21.383], [6.061, 8.481, 14.31], [9.364, 8.799, 20.897], [10.612, 6.02, 17.362], [0.616, 6.405, 22.906], [5.863, 0.827, 21.094], [7.614, 1.156, 22.904], [6.662, 7.875, 17.283], [1.958, 8.371, 15.688], [3.493, 7.196, 15.765], [9.363, 2.302, 22.479], [4.115, 3.597, 22.853], [4.083, 10.188, 19.314], [2.366, 7.55, 22.483], [2.364, 0.829, 21.093], [0.614, 1.157, 22.906], [4.116, 6.404, 22.904], [9.494, 1.478, 17.593], [1.889, 4.761, 17.251], [0.878, 2.338, 18.927], [0.614, 10.216, 21.382], [4.114, 4.964, 21.377], [0.906, 0.683, 17.557], [7.48, 9.919, 19.161], [9.977, 6.386, 13.568], [7.497, 8.1, 15.488], [7.802, 4.765, 19.224], [6.654, 3.752, 13.923], [2.313, 9.482, 14.014], [5.865, 7.551, 22.479], [2.364, 2.302, 22.481], [0.613, 8.847, 22.857], [5.727, 0.598, 18.722], [7.253, 2.115, 18.757], [1.069, 5.996, 12.474], [9.364, 0.826, 21.091], [2.665, 8.81, 18.849], [5.862, 8.799, 20.894], [9.522, 3.34, 18.782], [7.017, 3.298, 16.555], [5.865, 6.076, 21.089], [4.468, 2.291, 18.716], [7.612, 8.848, 22.854], [4.804, 10.115, 12.681], [7.614, 3.599, 22.855], [0.897, 10.062, 19.165], [0.611, 3.598, 22.852], [0.614, 4.966, 21.379], [9.365, 7.551, 22.482], [9.365, 6.078, 21.092], [1.717, 7.309, 17.78], [8.172, 4.264, 15.131], [9.551, 2.598, 12.368], [3.069, 0.557, 13.087], [2.637, 3.625, 15.401], [7.688, 7.848, 18.998], [6.046, 3.824, 18.419], [6.068, 0.497, 16.854], [0.581, 6.805, 15.466], [9.297, 7.511, 17.826], [8.241, 10.106, 15.578], [4.177, 2.522, 14.431], [8.045, 6.246, 15.14], [10.776, 9.909, 15.949]]}, "run_times": ["melt and quench of 2 cells with the learned potential PET-MAD, 64 runs (156 atoms): 1,996 to 5,693 s each on 4 vCPUs (AMD EPYC, Intel Xeon).", "r²SCAN relaxation, 128 runs (156 atoms): 351 to 2,498 s each on 16 vCPUs (AMD EPYC, Intel Xeon).", "HSE06 single point, 4 runs (156 atoms): 860 to 1,402 s each on 16 vCPUs (AMD EPYC, Intel Xeon)."]}